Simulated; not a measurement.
{"series": "The ions of PdCp₂₋ₙHₙ, in the gas", "what_changes": "the number of Cp ligands that H replaces, n", "about": "These values are gathered from the members' own records, and the series may have further members that aren't given here. A pair of members is compared in the methods that have both. The methods disagree on it if two put it in opposite orders, each by more than any stated margin, and it's otherwise too close to tell if one is within that margin. Signs are counted likewise. A percentage is null where the mean size is within the margin. Agreement between methods doesn't show that they're right.", "quantities": [{"quantity": "the vertical ionisation energy, in eV", "methods_and_checks": ["Single points in PySCF, in a triple-zeta basis with diffuse functions (quadruple zeta for CCSD(T)), on ωB97X-D3(BJ) structures, with a shared spin–orbit shift and, unless the value is vertical, zero-point energy. A member may never have been made. The check that follows covers only the members that are marked as within it. On 24 measured vertical ionisation energies of transition metals' compounds (d⁰ and d¹⁰ halides and oxides, metallocenes and two carbonyls), ωB97M-V is off by a mean of 0.22 eV (2.3%), which passes the limit of 5% that was set beforehand, as do its trends."], "members": [{"member": "PdCp2", "note": "The methods disagree on the spin of PdCp2: the singlet is lower in B2GP-PLYP-D3(BJ), by up to 0.18 eV. The relaxed PdCp2 is taken as the triplet in every method.", "ωB97M-V": 6.31, "PBE0-D3(BJ)": 6.14, "r²SCAN-D4": 6.02, "B2GP-PLYP-D3(BJ)": 5.84}, {"member": "PdCpH", "ωB97M-V": 7.66, "PBE0-D3(BJ)": 7.51, "r²SCAN-D4": 7.39, "B2GP-PLYP-D3(BJ)": 7.59, "CCSD(T)": 7.69}, {"member": "PdH2", "note": "In the reference determinant of CCSD(T), PdH2⁺ at the neutral's structure is a mixture of spins (⟨S²⟩ is 0.93, against 0.75 for a pure doublet), which makes CCSD(T) and B2GP-PLYP-D3(BJ) less sure. One start of PdH2 rearranged or fell apart, and ended 1.8 eV lower in the search's def2-SVP. The values are for the intact form.", "ωB97M-V": 9.24, "PBE0-D3(BJ)": 9.25, "r²SCAN-D4": 9.22, "B2GP-PLYP-D3(BJ)": 9.42, "CCSD(T)": 8.97}], "agreement": {"margin": 0.05, "all methods": {"on_each_member's_sign": {"agree": 3, "disagree": 0}, "on_each_pair's_order": {"agree": 3, "disagree": 0}}, "PBE0-D3(BJ) against ωB97M-V": {"on_each_member's_sign": {"agree": 3, "disagree": 0}, "on_each_pair's_order": {"agree": 3, "disagree": 0}, "mean_difference": -0.103, "mean_absolute_difference_as_percent_of_the_mean_size": 1.4, "mean_absolute_difference_in_changes_between_members_as_percent_of_their_mean_size": 6.1}, "r²SCAN-D4 against ωB97M-V": {"on_each_member's_sign": {"agree": 3, "disagree": 0}, "on_each_pair's_order": {"agree": 3, "disagree": 0}, "mean_difference": -0.193, "mean_absolute_difference_as_percent_of_the_mean_size": 2.5, "mean_absolute_difference_in_changes_between_members_as_percent_of_their_mean_size": 9.2}, "B2GP-PLYP-D3(BJ) against ωB97M-V": {"on_each_member's_sign": {"agree": 3, "disagree": 0}, "on_each_pair's_order": {"agree": 3, "disagree": 0}, "mean_difference": -0.12, "mean_absolute_difference_as_percent_of_the_mean_size": 3.1, "mean_absolute_difference_in_changes_between_members_as_percent_of_their_mean_size": 22.2}, "CCSD(T) against ωB97M-V": {"on_each_member's_sign": {"agree": 2, "disagree": 0}, "on_each_pair's_order": {"agree": 1, "disagree": 0}, "mean_difference": -0.12, "mean_absolute_difference_as_percent_of_the_mean_size": 1.8, "mean_absolute_difference_in_changes_between_members_as_percent_of_their_mean_size": 19.0}}}, {"quantity": "the adiabatic ionisation energy, in eV", "methods_and_checks": ["Single points in PySCF, in a triple-zeta basis with diffuse functions (quadruple zeta for CCSD(T)), on ωB97X-D3(BJ) structures, with a shared spin–orbit shift and, unless the value is vertical, zero-point energy. A member may never have been made. Each ion has the lowest form that any start reached. Other isomers weren't searched for, and may lie lower. The check that follows covers only the members that are marked as within it. On 23 measured adiabatic ionisation energies of transition metals' compounds (small oxides, carbonyls, Cp compounds and three monofluorides), ωB97M-V is off by a mean of 0.22 eV (2.9%), which passes the limit of 5% that was set beforehand, as do its trends."], "members": [{"member": "PdCp2", "note": "The methods disagree on the spin of PdCp2: the singlet is lower in B2GP-PLYP-D3(BJ), by up to 0.18 eV. The relaxed PdCp2 is taken as the triplet in every method. PdCp2⁺ keeps 1 imaginary mode, of up to 82i cm⁻¹, which pushing the atoms that way didn't remove.", "ωB97M-V": 6.03, "PBE0-D3(BJ)": 5.9, "r²SCAN-D4": 5.87, "B2GP-PLYP-D3(BJ)": 5.63}, {"member": "PdCpH", "note": "PdCpH⁺ has 1 stretched or broken Pd–H bond (2.91 Å) and 1 new C–H contact at a bonding distance (1.09 Å). So this value isn't comparable with an intact ion's.", "ωB97M-V": 6.32, "PBE0-D3(BJ)": 6.35, "r²SCAN-D4": 6.53, "B2GP-PLYP-D3(BJ)": 6.59, "CCSD(T)": 6.59}, {"member": "PdH2", "note": "PdH2⁺ has 1 new H–H contact at a bonding distance (0.79 Å). So this value isn't comparable with an intact ion's. One start of PdH2 rearranged or fell apart, and ended 1.8 eV lower in the search's def2-SVP. The values are for the intact form.", "ωB97M-V": 6.51, "PBE0-D3(BJ)": 6.77, "r²SCAN-D4": 7.16, "B2GP-PLYP-D3(BJ)": 6.59, "CCSD(T)": 6.61}], "agreement": {"margin": 0.05, "all methods": {"on_each_member's_sign": {"agree": 3, "disagree": 0}, "on_each_pair's_order": {"agree": 2, "disagree": 0, "too_close_to_tell": 1}}, "PBE0-D3(BJ) against ωB97M-V": {"on_each_member's_sign": {"agree": 3, "disagree": 0}, "on_each_pair's_order": {"agree": 3, "disagree": 0}, "mean_difference": 0.0533, "mean_absolute_difference_as_percent_of_the_mean_size": 2.2, "mean_absolute_difference_in_changes_between_members_as_percent_of_their_mean_size": 81.3}, "r²SCAN-D4 against ωB97M-V": {"on_each_member's_sign": {"agree": 3, "disagree": 0}, "on_each_pair's_order": {"agree": 3, "disagree": 0}, "mean_difference": 0.233, "mean_absolute_difference_as_percent_of_the_mean_size": 5.4, "mean_absolute_difference_in_changes_between_members_as_percent_of_their_mean_size": 168.8}, "B2GP-PLYP-D3(BJ) against ωB97M-V": {"on_each_member's_sign": {"agree": 3, "disagree": 0}, "on_each_pair's_order": {"agree": 2, "disagree": 0, "too_close_to_tell": 1}, "mean_difference": -0.0167, "mean_absolute_difference_as_percent_of_the_mean_size": 4.0, "mean_absolute_difference_in_changes_between_members_as_percent_of_their_mean_size": 139.6}, "CCSD(T) against ωB97M-V": {"on_each_member's_sign": {"agree": 2, "disagree": 0}, "on_each_pair's_order": {"agree": 0, "disagree": 0, "too_close_to_tell": 1}, "mean_difference": 0.185, "mean_absolute_difference_as_percent_of_the_mean_size": 2.9, "mean_absolute_difference_in_changes_between_members_as_percent_of_their_mean_size": 89.5}}}, {"quantity": "the adiabatic electron affinity, in eV", "methods_and_checks": ["Single points in PySCF, in a triple-zeta basis with diffuse functions (quadruple zeta for CCSD(T)), on ωB97X-D3(BJ) structures, with a shared spin–orbit shift and, unless the value is vertical, zero-point energy. A member may never have been made. Each ion has the lowest form that any start reached. Other isomers weren't searched for, and may lie lower. The check that follows covers only the members that are marked as within it. On 36 measured adiabatic electron affinities of transition metals' compounds (mostly oxides and carbonyls, with only two halides), ωB97M-V is off by a mean of 0.20 eV (9.8%), which passes the limit of 12% that was set beforehand, as do its trends."], "members": [{"member": "PdCp2", "note": "PdCp2⁻ has 2 stretched or broken Pd–C bonds (3.02, 3.03 Å). So this value isn't comparable with an intact ion's. The methods disagree on the spin of PdCp2: the singlet is lower in B2GP-PLYP-D3(BJ), by up to 0.18 eV. The relaxed PdCp2 is taken as the triplet in every method.", "ωB97M-V": 1.42, "PBE0-D3(BJ)": 1.38, "r²SCAN-D4": 1.36, "B2GP-PLYP-D3(BJ)": 1.37}, {"member": "PdCpH", "ωB97M-V": 1.58, "PBE0-D3(BJ)": 1.5, "r²SCAN-D4": 1.49, "B2GP-PLYP-D3(BJ)": 1.37, "CCSD(T)": 1.47}, {"member": "PdH2", "note": "One start of PdH2 rearranged or fell apart, and ended 1.8 eV lower in the search's def2-SVP. The values are for the intact form.", "ωB97M-V": 2.28, "PBE0-D3(BJ)": 2.14, "r²SCAN-D4": 2.08, "B2GP-PLYP-D3(BJ)": 2.17, "CCSD(T)": 2.29}], "agreement": {"margin": 0.05, "all methods": {"on_each_member's_sign": {"agree": 3, "disagree": 0}, "on_each_pair's_order": {"agree": 2, "disagree": 0, "too_close_to_tell": 1}}, "PBE0-D3(BJ) against ωB97M-V": {"on_each_member's_sign": {"agree": 3, "disagree": 0}, "on_each_pair's_order": {"agree": 3, "disagree": 0}, "mean_difference": -0.0867, "mean_absolute_difference_as_percent_of_the_mean_size": 4.9, "mean_absolute_difference_in_changes_between_members_as_percent_of_their_mean_size": 11.6}, "r²SCAN-D4 against ωB97M-V": {"on_each_member's_sign": {"agree": 3, "disagree": 0}, "on_each_pair's_order": {"agree": 3, "disagree": 0}, "mean_difference": -0.117, "mean_absolute_difference_as_percent_of_the_mean_size": 6.6, "mean_absolute_difference_in_changes_between_members_as_percent_of_their_mean_size": 16.3}, "B2GP-PLYP-D3(BJ) against ωB97M-V": {"on_each_member's_sign": {"agree": 3, "disagree": 0}, "on_each_pair's_order": {"agree": 2, "disagree": 0, "too_close_to_tell": 1}, "mean_difference": -0.123, "mean_absolute_difference_as_percent_of_the_mean_size": 7.0, "mean_absolute_difference_in_changes_between_members_as_percent_of_their_mean_size": 18.6}, "CCSD(T) against ωB97M-V": {"on_each_member's_sign": {"agree": 2, "disagree": 0}, "on_each_pair's_order": {"agree": 1, "disagree": 0}, "mean_difference": -0.05, "mean_absolute_difference_as_percent_of_the_mean_size": 3.1, "mean_absolute_difference_in_changes_between_members_as_percent_of_their_mean_size": 17.1}}}, {"quantity": "the peak of the total cross section for ionisation by electrons, in Å²", "methods_and_checks": ["The binary-encounter-Bethe (BEB) model, on PySCF's Hartree–Fock orbitals with its threshold moved to DFT's ionisation energy, or on G₀W₀'s levels from ωB97X-D3(BJ). Both have core potentials beyond Ne. On 1 measured peak cross section of a transition metal's compound, BEB on Hartree–Fock's levels is off by 0.30 Å² (2.0%), but that is too few to judge."], "members": [{"member": "PdCp2", "note": "The methods disagree on the spin of PdCp2: the singlet is lower in B2GP-PLYP-D3(BJ), by up to 0.18 eV. The relaxed PdCp2 is taken as the triplet in every method.", "BEB on Hartree–Fock's levels": 27.1, "BEB on G₀W₀'s levels": 32.2}, {"member": "PdCpH", "BEB on Hartree–Fock's levels": 16.7, "BEB on G₀W₀'s levels": 19.6}, {"member": "PdH2", "note": "One start of PdH2 rearranged or fell apart, and ended 1.8 eV lower in the search's def2-SVP. The values are for the intact form.", "BEB on Hartree–Fock's levels": 5.92, "BEB on G₀W₀'s levels": 7.22}], "agreement": {"BEB on G₀W₀'s levels against BEB on Hartree–Fock's levels": {"on_each_member's_sign": {"agree": 3, "disagree": 0}, "on_each_pair's_order": {"agree": 3, "disagree": 0}, "mean_difference": 3.1, "mean_absolute_difference_as_percent_of_the_mean_size": 18.7, "mean_absolute_difference_in_changes_between_members_as_percent_of_their_mean_size": 17.9}}}, {"quantity": "the mean static electronic polarisability, in Å³", "methods_and_checks": ["ωB97M-V without its VV10 term, in PySCF, with all electrons in x2c-TZVPPall and diffuse functions. The polarisability is the electronic part alone, from the dipole in small static fields. The check that follows covers only the members that are marked as within it. On 16 measured polarisabilities (of hydrides, halides, three metallocenes and OsO4), ωB97M-V is off by a mean of 0.31 Å³ (3.6%), which passes the limit of 6% that was set beforehand, as do its trends."], "members": [{"member": "PdCp2", "note": "The methods disagree on the spin of PdCp2: the singlet is lower in B2GP-PLYP-D3(BJ), by up to 0.18 eV. The relaxed PdCp2 is taken as the triplet in every method.", "ωB97M-V": 22.6}, {"member": "PdCpH", "ωB97M-V": 13.7}, {"member": "PdH2", "note": "One start of PdH2 rearranged or fell apart, and ended 1.8 eV lower in the search's def2-SVP. The values are for the intact form.", "ωB97M-V": 5.67}]}]}